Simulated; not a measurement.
{"formula": "PaBr3Cl", "space_group": "Cmcm", "property": "effective masses", "method": {"name": "r²SCAN+rVV10 without spin–orbit coupling or phonons, as the bare bands' conductivity masses, averaged over each edge's carriers at 300 K", "program": "The DFT code and BoltzTraP2 26.3.1"}, "notes": ["A carrier's mass is the harmonic mean over directions.", "The distance to the next band is the least at one k-point, among the states within 0.1 eV of the edge.", "The moments are held in their order, which a real crystal may have lost at 300 K. Another order, even of nearly the same energy, can halve or double a heavy mass.", "Values are capped at 50 mₑ. A heavier mass is only rough, and the interpolation's noise can make it far too light.", "In reality an actinide's 5f bands are much changed by spin–orbit coupling and by correlation, which are left out, so the figures for any edge that is made of them are only a rough guide.", "Coordinates of k are in the reciprocal axes of the conventional cell.", "The remaining notes are on the crystal's structure and ground state.", "Few compounds of Pa have been made, so a missing competing phase is likelier than usual.", "A partly filled 5f shell has several states in r²SCAN, and a calculation can end in one that is up to 0.1 eV per atom above the lowest, with another gap and another ranking of the magnetic orders.", "r²SCAN puts the filled 5f levels of protactinium too high and the empty ones too low, so the real gap may be much wider than r²SCAN's, as it was by 1.5 to 2 eV in our tests of three dioxides.", "r²SCAN+rVV10 can choose the wrong magnetic order, or give one to a crystal that really has none."], "caution": "Some of these results are doubtful; see the notes after them.", "structure": {"cell": {"a": 9.357, "b": 8.464, "c": 8.603}, "sites": [["Pa", "4a", 0, 0, 0], ["Br", "4c", 0, 0.2259, 0.25], ["Br", "8e", 0.2886, 0, 0], ["Cl", "4c", 0, 0.799, 0.25]], "relaxed_in": "r²SCAN+rVV10", "starting_structure": "a calculated one from the Alexandria database"}, "values": {"electron_mass_mₑ": 40, "electron_masses_by_direction_mₑ": {"along a": 37, "along b": 39, "along c": 45}, "electron_density_of_states_mass_mₑ": 13, "effective_density_of_conduction_states_at_300_K_per_cm3": 1.2e+21, "conduction_bottom_at": "zone-boundary point k = (1, 0, 0.5)", "distance_to_the_next_conduction_band_of_its_spin_eV": 0.1, "hole_mass_mₑ": "over 50", "hole_masses_by_direction_mₑ": {"along b": "over 50", "along a": "over 50", "along c": "over 50"}, "hole_density_of_states_mass_mₑ": 31, "effective_density_of_valence_states_at_300_K_per_cm3": 4.4e+21, "valence_top_at": "zone-boundary point k = (0, 0, 0.5)", "distance_to_the_next_valence_band_of_its_spin_eV": 1.97}, "ground_state": {"method": "r²SCAN+rVV10", "program": "dft", "energy_above_hull_meV_per_atom": 73, "magnetic_order": "antiferromagnetic"}, "notes_on_the_results": {"notes": ["Those differ slightly, which adds to the error of any difference between the runs, and can by itself fail a check.", "Holes, whose edge lies at the zone-boundary point k = (0, 0, 0.5): 170 mₑ along b, 520 along a and 2100 along c, with a harmonic mean of 370. Their density-of-states mass, with all bands and valleys, is 31.3 mₑ. At the edge's own wavevector, the next band of its spin lies 2.18 eV lower. Among the states within 0.1 eV of the edge, that vertical distance falls to about 1.97 eV.", "HSE06 puts the valence top at zone-boundary point k = (0.5, 0.5, 0.5), so the holes' masses may differ from these.", "The gap of these bands, 0.91 eV, is well under HSE06's, 2.95, so their edges may be other states than the real ones, or have other shapes.", "The remaining notes are on the crystal's structure and ground state.", "The ground state's moments on protactinium are the spins alone, without the orbital moments that spin–orbit coupling brings. The real moments on protactinium, and their order, may be quite different, or they may vanish."], "on_the_method": {"known_error": "We have no test on magnets or on bands as narrow as its electrons' and holes', whose masses depend strongly on the functional, and whose real carriers often hop as small polarons."}}, "run_times": {"this_property": ["r²SCAN+rVV10 single point with band energies (10 atoms, 108 k-points, bands at 48 k-points, spin-polarised): 17 s on 16 vCPUs (Intel Xeon).", "r²SCAN+rVV10 single point with band energies, 5 runs (10 atoms, 108 k-points, spin-polarised): from 22 s (bands at 1 k-point) to 88 s (bands at 320 k-points) on 16 vCPUs, summing to 4.2 min.", "BoltzTraP2, band interpolation and Boltzmann transport (10 atoms, 8 bands, 106 irreducible k-points): 3 s on 4 vCPUs (AMD EPYC).", "Together these used 71 vCPU-minutes."]}}